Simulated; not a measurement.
{"material": "amorphous SiO₂/largely crystalline HfO₂ with an oxide layer of 75% Sr and 25% V", "family": "dipole layers between amorphous silica and largely crystalline hafnia", "design": {"dopant": "V", "codopant": "Sr", "share": 75}, "added_cations_1e14_per_cm2": {"Sr": 5.44, "V": 1.81}, "method": "Learned potentials made this structure. NEP89 quenched the two films, and PET-MAD relaxed them, and then, with every mass set to 25 u, melted the middle of the stack at 5000 K, held it at 3200 K for 4.5 ps, cooled it to 1400 K in 9 ps and then to 100 K, and relaxed it. r²SCAN at 500 eV (PAW, Γ point, dipole correction) then relaxed it for up to 12 steps, towards 0.12 eV/Å. Atoms tagged 0 stayed where the potentials put them, and those tagged 2 moved as one body. The undoped stacks' and crystalline oxides' values were calculated beforehand in the DFT code, with the same PAW files. A threshold shift is the vacuum step of a blank, which is the same stack with a layer of HfO₂, less this stack's.", "check_against_measurements": "This method missed its check: for six elements, differences between mean shifts were 0.32 V off, where 0.25 was allowed and predicting no change gives 0.44. That supports a large change's direction, and not its size. The other quantities are unchecked. Measured with Sr alone, in other stacks: the most negative of five caps of unknown dose (Kirsch et al., Applied Physics Letters, 2008), whose shifts were 0.25 to 0.6 V in size (Sivasubramani et al., VLSI Symposium 2007). No measured shift was compared for V.", "limits": "There is no silicon channel, gate metal or fixed charge, and the layer was put at the interface by hand. The potentials have no explicit long-range electrostatics. PET-MAD's energies favour large dipoles more than r²SCAN's do, so it probably exaggerates differences between layers. The slab's free faces can set its gap. The melt's height is fixed by an assumed volume for each oxide, which the added thickness mostly repeats.", "note": "This is one small glass. Its step scatters from glass to glass by 0.6 to 1.2 V, depending on the layer, so only the mean of many is a prediction. A state's shares are as the DFT code divides it among the atoms, and another division would give other shares.", "zero_of_the_shifts": "The blank only adds HfO₂ to HfO₂, which should shift nothing, yet its vacuum step lies 0.26 ± 0.05 V from that of the stack with no layer, for an unknown cause. So the zero of these shifts is unsure by about that much, and those from the blank were mostly more negative than the measured ones.", "threshold_shift_of_all_cells_V": {"mean": -0.966, "standard_error": 0.083, "cells": 128, "mean_from_the_stack_with_no_layer": -0.702}, "r2SCAN": {"vacuum_step_hafnia_less_silica_eV": 0.43, "slab_gap_eV": 2.913, "highest_filled_state_shares": {"Si": 0.0, "O": 0.95, "Hf": 0.05, "Sr": 0.0, "V": 0.0}, "lowest_empty_state_shares": {"Si": 0.0, "O": 0.29, "Hf": 0.04, "Sr": 0.01, "V": 0.66}, "threshold_shift_V": -2.031, "largest_force_left_eV_per_angstrom": 0.108, "dopants": {"Sr": {"effective_coordination_number": 4.93, "oxygen_bond_angstrom": 2.557, "share_of_its_oxygens_on_Si": 0.42, "share_of_its_oxygens_on_Hf": 0.65}, "V": {"effective_coordination_number": 3.93, "oxygen_bond_angstrom": 1.705, "share_of_its_oxygens_on_Si": 0.0, "share_of_its_oxygens_on_Hf": 0.88}}, "Si_O_Si_bridges": 44, "oxygens_on_one_Si": 8, "O_O_bonds": 0}, "structure_from_the_learned_potentials": {"cell_angstrom": [10.5, 10.5, 29.0], "elements": "Si Si Si Si O Si O O O O O O O O Si O Si O O O O Si Si O Si O Si Si O Si O Si O O Si O O Si Si O Si O O O Si O Si O O O O O O O O Si O O O Si O O O O O O Si O O O Si O O O O Hf Hf Hf O O Hf O Hf O Hf O O Hf O O Hf Hf O O Hf Hf O O Hf Hf O O O O Hf O O Hf O Hf O O Hf O O O O O O O Hf O O O O Hf Hf O O O O O Hf Hf O O O O O O O O Hf Hf O O O O O O O Sr V O Sr O O V Sr Sr Sr O Sr", "tags": "1011010101001010100110011001000000101001000111001101111100101101010111101222222221111221111221211111112211122121212122121112112122111222121222221111111111111111111", "positions_angstrom": [[4.043, 1.899, 13.767], [0.029, 0.477, 6.069], [4.285, 1.278, 10.761], [1.393, 1.055, 9.714], [0.359, 4.674, 5.43], [9.297, 2.489, 10.868], [9.82, 3.483, 7.452], [8.665, 1.136, 11.568], [0.684, 6.24, 7.639], [7.112, 9.343, 11.823], [0.181, 1.954, 5.417], [3.672, 9.9, 7.721], [10.214, 7.464, 9.975], [10.15, 7.222, 5.44], [4.45, 3.861, 9.35], [7.643, 7.976, 5.518], [10.345, 6.138, 9.027], [6.54, 6.491, 7.317], [8.519, 3.264, 5.149], [4.91, 10.488, 9.978], [1.392, 7.874, 12.076], [5.299, 6.483, 8.328], [2.772, 0.63, 7.119], [1.725, 4.462, 12.257], [8.418, 10.042, 11.268], [7.267, 3.893, 7.371], [9.726, 9.904, 8.59], [1.983, 4.913, 10.748], [4.418, 3.445, 7.82], [9.18, 8.419, 5.945], [9.658, 9.838, 5.269], [4.358, 3.107, 6.25], [4.987, 6.878, 5.238], [2.139, 1.494, 8.348], [2.118, 4.29, 13.856], [1.559, 10.446, 6.277], [3.577, 3.459, 13.744], [0.732, 6.16, 6.009], [6.57, 6.749, 5.728], [5.237, 7.974, 9.028], [3.713, 6.039, 5.9], [9.44, 8.628, 7.564], [3.912, 6.239, 7.504], [5.032, 2.589, 10.144], [4.186, 9.271, 9.167], [2.829, 6.274, 10.656], [8.556, 4.02, 8.326], [9.779, 0.637, 7.513], [4.701, 1.357, 12.308], [9.39, 6.595, 12.314], [2.232, 6.563, 5.508], [0.282, 2.054, 10.316], [5.364, 5.278, 9.457], [9.746, 9.26, 11.888], [8.407, 3.09, 9.637], [10.32, 7.724, 11.639], [7.074, 5.351, 5.078], [8.817, 5.601, 8.649], [0.959, 3.327, 14.475], [9.993, 3.36, 5.84], [0.573, 5.029, 9.953], [2.642, 1.083, 10.775], [3.708, 4.437, 5.552], [0.633, 10.125, 9.42], [3.584, 1.677, 6.161], [2.476, 5.671, 14.569], [7.146, 3.866, 5.746], [2.941, 3.934, 9.894], [2.99, 8.755, 10.114], [8.499, 9.912, 9.626], [2.889, 7.712, 11.394], [5.812, 2.971, 5.516], [8.546, 3.761, 17.376], [0.724, 6.672, 23.869], [7.728, 6.671, 23.862], [4.227, 0.052, 22.392], [5.977, 2.717, 23.492], [7.727, 0.054, 22.393], [5.977, 4.188, 22.099], [9.479, 6.716, 21.906], [9.476, 2.717, 23.499], [9.334, 6.495, 17.82], [2.628, 7.605, 19.773], [5.395, 1.758, 14.648], [7.905, 5.709, 16.725], [5.978, 6.715, 21.906], [9.478, 4.188, 22.108], [10.106, 3.535, 16.135], [2.491, 6.474, 18.217], [4.08, 5.467, 20.21], [5.966, 9.579, 19.755], [7.728, 5.302, 22.389], [7.723, 3.865, 23.919], [0.735, 5.234, 20.155], [0.727, 5.304, 22.395], [7.148, 1.619, 15.528], [2.608, 2.616, 19.414], [4.331, 0.165, 20.264], [8.614, 4.738, 13.387], [2.257, 4.436, 18.819], [3.786, 3.885, 17.334], [6.007, 4.293, 18.796], [2.474, 1.468, 21.909], [2.476, 9.44, 22.108], [2.402, 0.688, 19.599], [0.6, 0.154, 20.318], [0.941, 4.064, 17.424], [0.725, 0.055, 22.395], [5.979, 1.465, 21.909], [5.922, 6.223, 19.708], [2.473, 6.719, 21.911], [0.744, 9.668, 15.652], [4.227, 5.303, 22.39], [9.718, 1.44, 15.951], [4.229, 6.669, 23.865], [2.569, 9.268, 18.794], [9.476, 9.439, 22.103], [4.228, 3.862, 23.918], [6.239, 2.084, 17.292], [5.978, 9.437, 22.102], [6.358, 8.492, 16.367], [7.735, 0.16, 20.246], [7.799, 5.333, 20.267], [0.726, 1.422, 23.87], [7.339, 7.056, 15.358], [9.568, 6.38, 19.736], [2.477, 2.716, 23.495], [7.979, 8.055, 19.888], [7.725, 9.113, 23.92], [0.724, 9.114, 23.92], [6.442, 6.833, 17.823], [6.875, 5.32, 12.833], [9.438, 9.451, 19.808], [2.476, 7.967, 23.496], [4.228, 9.112, 23.919], [0.727, 3.865, 23.922], [6.106, 9.764, 17.89], [7.727, 1.422, 23.869], [0.359, 7.964, 19.893], [4.226, 1.42, 23.864], [2.477, 4.189, 22.106], [9.476, 1.468, 21.912], [5.977, 7.965, 23.492], [9.476, 7.966, 23.492], [4.77, 7.945, 19.836], [7.073, 10.14, 15.268], [4.671, 8.185, 15.47], [8.189, 2.972, 14.464], [9.376, 5.219, 15.236], [9.465, 9.898, 17.865], [9.44, 3.577, 12.004], [7.766, 2.735, 19.591], [0.108, 0.179, 16.837], [6.13, 4.564, 16.052], [0.604, 0.896, 13.706], [4.166, 7.793, 12.352], [2.919, 0.827, 14.068], [5.438, 3.664, 17.333], [4.983, 5.891, 14.285], [6.989, 6.982, 11.198], [5.272, 9.678, 13.468], [1.314, 0.901, 17.726], [2.274, 7.656, 16.12]]}, "structure_after_r2SCAN": {"cell_angstrom": [10.5, 10.5, 29.0], "elements": "Si Si Si Si O Si O O O O O O O O Si O Si O O O O Si Si O Si O Si Si O Si O Si O O Si O O Si Si O Si O O O Si O Si O O O O O O O O Si O O O Si O O O O O O Si O O O Si O O O O Hf Hf Hf O O Hf O Hf O Hf O O Hf O O Hf Hf O O Hf Hf O O Hf Hf O O O O Hf O O Hf O Hf O O Hf O O O O O O O Hf O O O O Hf Hf O O O O O Hf Hf O O O O O O O O Hf Hf O O O O O O O Sr V O Sr O O V Sr Sr Sr O Sr", "tags": "1011010101001010100110011001000000101001000111001101111100101101010111101222222221111221111221211111112211122121212122121112112122111222121222221111111111111111111", "positions_angstrom": [[4.111, 1.981, 13.739], [0.029, 0.477, 6.069], [4.313, 1.283, 10.753], [1.404, 1.054, 9.72], [0.359, 4.674, 5.43], [9.312, 2.509, 10.862], [9.82, 3.483, 7.452], [8.68, 1.162, 11.557], [0.684, 6.24, 7.639], [7.114, 9.402, 11.838], [0.181, 1.954, 5.417], [3.672, 9.9, 7.721], [10.25, 7.477, 9.955], [10.15, 7.222, 5.44], [4.459, 3.864, 9.348], [7.643, 7.976, 5.518], [10.345, 6.139, 9.029], [6.54, 6.491, 7.317], [8.519, 3.264, 5.149], [4.924, 10.485, 9.973], [1.404, 7.912, 12.059], [5.299, 6.483, 8.328], [2.772, 0.63, 7.119], [1.722, 4.506, 12.237], [8.427, 10.071, 11.266], [7.267, 3.893, 7.371], [9.726, 9.904, 8.59], [1.986, 4.934, 10.73], [4.418, 3.445, 7.82], [9.18, 8.419, 5.945], [9.658, 9.838, 5.269], [4.358, 3.107, 6.25], [4.987, 6.878, 5.238], [2.139, 1.494, 8.348], [2.154, 4.347, 13.826], [1.559, 10.446, 6.277], [3.614, 3.528, 13.675], [0.732, 6.16, 6.009], [6.57, 6.749, 5.728], [5.235, 7.98, 9.017], [3.713, 6.039, 5.9], [9.44, 8.628, 7.564], [3.912, 6.239, 7.504], [5.051, 2.584, 10.11], [4.19, 9.277, 9.164], [2.819, 6.304, 10.621], [8.556, 4.02, 8.326], [9.779, 0.637, 7.513], [4.753, 1.4, 12.284], [9.391, 6.632, 12.287], [2.232, 6.563, 5.508], [0.3, 2.059, 10.322], [5.372, 5.278, 9.45], [9.76, 9.286, 11.856], [8.412, 3.072, 9.619], [10.328, 7.75, 11.619], [7.074, 5.351, 5.078], [8.817, 5.601, 8.649], [1.018, 3.368, 14.454], [9.993, 3.36, 5.84], [0.58, 5.018, 9.929], [2.666, 1.081, 10.768], [3.708, 4.437, 5.552], [0.636, 10.132, 9.413], [3.584, 1.677, 6.161], [2.502, 5.734, 14.525], [7.146, 3.866, 5.746], [2.957, 3.947, 9.902], [2.976, 8.773, 10.086], [8.497, 9.926, 9.621], [2.893, 7.735, 11.37], [5.812, 2.971, 5.516], [8.541, 3.747, 17.27], [0.839, 6.832, 23.82], [7.842, 6.831, 23.812], [4.342, 0.212, 22.342], [6.091, 2.877, 23.442], [7.842, 0.214, 22.344], [6.092, 4.348, 22.05], [9.594, 6.876, 21.857], [9.591, 2.876, 23.449], [9.423, 6.484, 17.766], [2.754, 7.688, 19.738], [5.458, 1.891, 14.615], [7.964, 5.769, 16.68], [6.093, 6.875, 21.857], [9.592, 4.348, 22.058], [10.163, 3.579, 16.113], [2.597, 6.553, 18.179], [4.175, 5.624, 20.174], [6.078, 9.706, 19.712], [7.842, 5.462, 22.339], [7.838, 4.024, 23.87], [0.839, 5.364, 20.114], [0.842, 5.464, 22.345], [7.178, 1.719, 15.546], [2.79, 2.714, 19.295], [4.457, 0.3, 20.204], [8.612, 4.759, 13.368], [2.299, 4.533, 18.784], [3.816, 4.07, 17.231], [6.048, 4.42, 18.745], [2.588, 1.628, 21.86], [2.59, 9.6, 22.058], [2.525, 0.792, 19.529], [0.716, 0.3, 20.26], [0.956, 4.111, 17.434], [0.84, 0.214, 22.345], [6.093, 1.625, 21.859], [6.017, 6.347, 19.672], [2.588, 6.879, 21.861], [0.845, 9.739, 15.572], [4.342, 5.463, 22.341], [9.824, 1.492, 15.894], [4.343, 6.829, 23.815], [2.69, 9.356, 18.757], [9.591, 9.599, 22.053], [4.342, 4.022, 23.868], [6.175, 2.16, 17.278], [6.092, 9.597, 22.053], [6.439, 8.57, 16.345], [7.851, 0.293, 20.192], [7.895, 5.457, 20.216], [0.841, 1.582, 23.82], [7.425, 7.141, 15.315], [9.656, 6.52, 19.691], [2.591, 2.876, 23.445], [8.121, 8.177, 19.817], [7.84, 9.273, 23.87], [0.838, 9.274, 23.87], [6.534, 6.931, 17.774], [6.865, 5.353, 12.843], [9.567, 9.589, 19.775], [2.59, 8.127, 23.446], [4.342, 9.271, 23.869], [0.842, 4.025, 23.872], [6.224, 9.866, 17.845], [7.842, 1.582, 23.819], [0.46, 8.086, 19.818], [4.341, 1.58, 23.814], [2.592, 4.349, 22.056], [9.591, 1.628, 21.863], [6.092, 8.125, 23.442], [9.59, 8.126, 23.443], [4.89, 8.072, 19.781], [7.096, 10.254, 15.238], [4.746, 8.241, 15.452], [8.221, 3.0, 14.397], [9.41, 5.244, 15.185], [9.586, 9.96, 17.803], [9.454, 3.629, 11.958], [7.752, 2.844, 19.636], [0.221, 0.24, 16.78], [6.199, 4.624, 16.013], [0.682, 0.956, 13.691], [4.196, 7.831, 12.293], [3.005, 0.888, 14.039], [5.452, 3.766, 17.3], [4.998, 5.927, 14.332], [6.895, 7.053, 11.274], [5.27, 9.743, 13.502], [1.44, 0.967, 17.644], [2.333, 7.75, 16.124]]}, "run_times": ["melt and quench of 2 cells with the learned potential PET-MAD, 64 runs (163 atoms): 2,560 to 5,248 s each on 4 vCPUs (AMD EPYC, Intel Xeon).", "r²SCAN relaxation, 128 runs (163 atoms): 107 to 1,574 s each on 16 vCPUs (AMD EPYC, Intel Xeon).", "HSE06 single point, 4 runs (163 atoms): 439 to 1,027 s each on 16 vCPUs (AMD EPYC, Intel Xeon)."]}